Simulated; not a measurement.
{"material": "amorphous SiO₂/largely crystalline HfO₂ with an oxide layer of 75% Sr and 25% Mo", "family": "dipole layers between amorphous silica and largely crystalline hafnia", "design": {"dopant": "Sr", "codopant": "Mo", "share": 25}, "added_cations_1e14_per_cm2": {"Mo": 1.81, "Sr": 5.44}, "method": "Learned potentials made this structure. NEP89 quenched the two films, and PET-MAD relaxed them, and then, with every mass set to 25 u, melted the middle of the stack at 5000 K, held it at 3200 K for 4.5 ps, cooled it to 1400 K in 9 ps and then to 100 K, and relaxed it. r²SCAN at 500 eV (PAW, Γ point, dipole correction) then relaxed it for up to 12 steps, towards 0.12 eV/Å. Atoms tagged 0 stayed where the potentials put them, and those tagged 2 moved as one body. The undoped stacks' and crystalline oxides' values were calculated beforehand in the DFT code, with the same PAW files. A threshold shift is the vacuum step of a blank, which is the same stack with a layer of HfO₂, less this stack's.", "check_against_measurements": "This method missed its check: for six elements, differences between mean shifts were 0.32 V off, where 0.25 was allowed and predicting no change gives 0.44. That supports a large change's direction, and not its size. The other quantities are unchecked. No measured shift was compared for Mo. Measured with Sr alone, in other stacks: the most negative of five caps of unknown dose (Kirsch et al., Applied Physics Letters, 2008), whose shifts were 0.25 to 0.6 V in size (Sivasubramani et al., VLSI Symposium 2007).", "limits": "There is no silicon channel, gate metal or fixed charge, and the layer was put at the interface by hand. The potentials have no explicit long-range electrostatics. PET-MAD's energies favour large dipoles more than r²SCAN's do, so it probably exaggerates differences between layers. The slab's free faces can set its gap. The melt's height is fixed by an assumed volume for each oxide, which the added thickness mostly repeats.", "note": "This is one small glass. Its step scatters from glass to glass by 0.6 to 1.2 V, depending on the layer, so only the mean of many is a prediction. A state's shares are as the DFT code divides it among the atoms, and another division would give other shares.", "zero_of_the_shifts": "The blank only adds HfO₂ to HfO₂, which should shift nothing, yet its vacuum step lies 0.26 ± 0.05 V from that of the stack with no layer, for an unknown cause. So the zero of these shifts is unsure by about that much, and those from the blank were mostly more negative than the measured ones.", "threshold_shift_of_all_cells_V": {"mean": -0.851, "standard_error": 0.081, "cells": 127, "mean_from_the_stack_with_no_layer": -0.588}, "r2SCAN": {"vacuum_step_hafnia_less_silica_eV": -0.235, "slab_gap_eV": 3.462, "highest_filled_state_shares": {"O": 0.96, "Si": 0.02, "Hf": 0.0, "Mo": 0.0, "Sr": 0.02}, "lowest_empty_state_shares": {"O": 0.41, "Si": 0.0, "Hf": 0.04, "Mo": 0.52, "Sr": 0.02}, "threshold_shift_V": -1.227, "largest_force_left_eV_per_angstrom": 0.098, "dopants": {"Mo": {"effective_coordination_number": 3.96, "oxygen_bond_angstrom": 1.763, "share_of_its_oxygens_on_Si": 0.0, "share_of_its_oxygens_on_Hf": 0.5}, "Sr": {"effective_coordination_number": 5.11, "oxygen_bond_angstrom": 2.508, "share_of_its_oxygens_on_Si": 0.56, "share_of_its_oxygens_on_Hf": 0.32}}, "Si_O_Si_bridges": 44, "oxygens_on_one_Si": 8, "O_O_bonds": 0}, "structure_from_the_learned_potentials": {"cell_angstrom": [10.5, 10.5, 29.0], "elements": "O Si O O O O O O O O O O O Si Si Si O O Si Si O O O O Si Si O Si Si O Si O Si O O O O Si O Si Si O O O Si O O O O O Si O O O O O O O Si O Si O Si O O Si Si Si Si O O O Hf O O Hf Hf O O O O O O O O O O O O Hf O O O Hf O Hf O O O O O O Hf O Hf O O Hf Hf Hf O O Hf O O O Hf Hf O O O O Hf O Hf Hf O Hf O Hf O Hf O O Hf Hf O O O Hf O O O Hf Mo O Sr O O O O O Sr Mo Sr O O O Sr Sr O Sr O O", "tags": "01100111000100001100110111110001100100111000001010010110000111100011001111121122222111212221111211212221112211212222112211212122112221122211121211111111111111111111", "positions_angstrom": [[9.02, 7.674, 5.883], [4.706, 0.667, 13.12], [3.588, 6.822, 10.805], [6.569, 7.898, 8.493], [5.704, 0.952, 7.535], [1.878, 7.144, 14.485], [5.601, 9.961, 13.756], [2.103, 1.687, 9.771], [7.184, 9.766, 5.945], [5.627, 4.313, 5.317], [6.888, 3.154, 7.202], [10.001, 1.941, 10.879], [9.786, 10.264, 5.843], [10.114, 6.482, 6.221], [3.222, 9.884, 6.163], [6.782, 3.162, 5.574], [1.23, 3.815, 14.514], [1.555, 5.558, 12.534], [4.653, 4.762, 6.583], [9.652, 3.538, 5.858], [5.775, 5.987, 10.228], [0.997, 6.735, 10.403], [3.261, 10.345, 7.715], [5.721, 2.615, 9.602], [4.325, 5.31, 10.629], [2.369, 6.419, 9.658], [2.234, 9.661, 9.887], [0.953, 4.126, 12.998], [9.175, 4.836, 8.48], [6.327, 1.685, 5.083], [5.993, 0.391, 6.011], [7.239, 9.945, 10.17], [2.309, 9.758, 11.525], [0.166, 2.249, 5.716], [3.303, 5.57, 6.158], [9.823, 4.036, 12.508], [5.41, 5.811, 7.549], [2.508, 6.942, 6.575], [3.793, 10.258, 11.967], [5.975, 2.86, 11.188], [7.817, 8.75, 9.261], [2.224, 7.022, 8.168], [3.272, 8.268, 6.083], [9.987, 6.098, 7.813], [8.67, 9.215, 6.374], [1.891, 0.118, 5.542], [8.414, 7.717, 10.341], [4.352, 3.371, 7.419], [8.202, 10.0, 14.105], [10.084, 5.055, 5.411], [0.534, 0.724, 6.245], [9.634, 4.346, 9.953], [1.067, 7.062, 5.864], [1.181, 0.385, 11.905], [7.585, 3.277, 11.303], [8.748, 9.251, 7.995], [8.274, 3.358, 5.002], [9.363, 3.619, 7.441], [5.638, 2.512, 8.008], [4.895, 4.09, 11.54], [6.912, 9.047, 14.325], [1.652, 3.036, 11.975], [9.211, 3.342, 11.154], [4.597, 10.316, 5.443], [0.81, 0.624, 7.875], [6.348, 6.304, 8.748], [1.144, 1.812, 11.095], [0.966, 7.008, 12.054], [2.168, 0.381, 8.765], [7.698, 5.417, 8.744], [5.668, 1.587, 12.108], [3.117, 4.909, 9.585], [0.07, 7.808, 18.586], [9.166, 9.305, 18.23], [8.464, 1.419, 18.721], [1.893, 1.018, 23.566], [1.972, 10.474, 19.775], [0.068, 6.364, 20.043], [3.642, 7.416, 23.997], [3.642, 10.223, 23.938], [7.141, 10.225, 23.946], [7.144, 2.167, 23.996], [3.642, 4.974, 23.943], [6.95, 5.777, 16.35], [7.096, 3.847, 20.273], [3.558, 6.363, 20.094], [8.882, 5.021, 21.99], [1.816, 9.026, 18.39], [8.891, 7.742, 22.182], [8.891, 1.02, 23.568], [5.391, 10.269, 21.984], [3.672, 1.074, 20.335], [8.779, 6.776, 18.219], [5.354, 10.229, 19.864], [0.15, 9.076, 20.344], [1.892, 6.268, 23.57], [5.031, 6.427, 17.993], [7.018, 2.868, 16.36], [8.881, 10.269, 21.984], [10.465, 1.909, 16.74], [7.14, 4.976, 23.951], [5.391, 5.02, 21.989], [5.393, 1.019, 23.57], [1.842, 6.462, 18.201], [5.268, 5.282, 19.802], [3.63, 9.053, 20.27], [3.642, 2.164, 23.996], [0.143, 3.605, 22.47], [0.0, 2.648, 18.5], [1.798, 5.157, 19.835], [1.89, 5.016, 21.988], [8.894, 3.984, 18.334], [3.644, 8.854, 22.467], [1.893, 2.49, 22.178], [5.392, 7.741, 22.184], [1.89, 10.265, 21.983], [3.554, 7.774, 18.575], [8.769, 5.383, 19.803], [0.14, 10.224, 23.936], [0.143, 7.416, 23.996], [5.241, 3.843, 18.334], [0.283, 1.107, 19.798], [0.143, 8.853, 22.466], [6.905, 7.871, 13.196], [7.142, 3.61, 22.473], [9.036, 10.363, 19.872], [7.144, 7.418, 23.998], [3.643, 3.605, 22.47], [0.152, 3.87, 20.33], [7.096, 2.85, 18.45], [0.144, 2.165, 23.995], [8.891, 6.27, 23.573], [5.395, 2.492, 22.184], [7.193, 9.536, 20.345], [6.824, 7.415, 17.675], [5.393, 6.269, 23.574], [8.892, 2.493, 22.182], [0.141, 4.974, 23.941], [6.887, 8.571, 15.906], [3.77, 2.438, 18.897], [3.573, 3.842, 20.36], [1.892, 7.739, 22.18], [1.908, 3.706, 18.289], [7.142, 8.859, 22.47], [1.725, 8.395, 15.663], [6.936, 6.407, 19.749], [8.085, 6.088, 12.218], [5.425, 8.862, 18.394], [6.876, 4.444, 13.876], [10.04, 7.356, 12.62], [2.531, 1.125, 18.067], [3.313, 8.134, 16.476], [2.064, 1.694, 15.597], [6.323, 4.338, 15.515], [8.968, 0.142, 16.262], [1.393, 9.968, 14.952], [0.212, 7.908, 16.478], [3.842, 1.493, 14.096], [5.564, 8.609, 11.306], [9.132, 9.571, 11.953], [5.653, 1.363, 18.723], [2.426, 5.235, 16.116], [1.905, 8.371, 12.189], [4.576, 4.307, 15.519]]}, "structure_after_r2SCAN": {"cell_angstrom": [10.5, 10.5, 29.0], "elements": "O Si O O O O O O O O O O O Si Si Si O O Si Si O O O O Si Si O Si Si O Si O Si O O O O Si O Si Si O O O Si O O O O O Si O O O O O O O Si O Si O Si O O Si Si Si Si O O O Hf O O Hf Hf O O O O O O O O O O O O Hf O O O Hf O Hf O O O O O O Hf O Hf O O Hf Hf Hf O O Hf O O O Hf Hf O O O O Hf O Hf Hf O Hf O Hf O Hf O O Hf Hf O O O Hf O O O Hf Mo O Sr O O O O O Sr Mo Sr O O O Sr Sr O Sr O O", "tags": "01100111000100001100110111110001100100111000001010010110000111100011001111121122222111212221111211212221112211212222112211212122112221122211121211111111111111111111", "positions_angstrom": [[9.02, 7.674, 5.883], [4.478, 0.823, 13.075], [3.582, 6.88, 10.769], [6.569, 7.898, 8.493], [5.704, 0.952, 7.535], [1.348, 7.172, 14.541], [5.346, 10.058, 13.611], [2.064, 1.698, 9.761], [7.184, 9.766, 5.945], [5.627, 4.313, 5.317], [6.888, 3.154, 7.202], [9.911, 2.007, 10.85], [9.786, 10.264, 5.843], [10.114, 6.482, 6.221], [3.222, 9.884, 6.163], [6.782, 3.162, 5.574], [1.138, 3.928, 14.5], [1.523, 5.614, 12.497], [4.653, 4.762, 6.583], [9.652, 3.538, 5.858], [5.755, 5.988, 10.209], [0.975, 6.813, 10.397], [3.261, 10.345, 7.715], [5.699, 2.642, 9.602], [4.292, 5.36, 10.616], [2.341, 6.457, 9.667], [2.193, 9.644, 9.853], [0.9, 4.193, 12.973], [9.175, 4.836, 8.48], [6.327, 1.685, 5.083], [5.993, 0.391, 6.011], [7.182, 9.991, 10.12], [2.204, 9.802, 11.488], [0.166, 2.249, 5.716], [3.303, 5.57, 6.158], [9.768, 4.119, 12.498], [5.41, 5.811, 7.549], [2.508, 6.942, 6.575], [3.628, 10.467, 11.866], [5.913, 2.937, 11.189], [7.795, 8.785, 9.253], [2.224, 7.022, 8.168], [3.272, 8.268, 6.083], [9.987, 6.098, 7.813], [8.67, 9.215, 6.374], [1.891, 0.118, 5.542], [8.433, 7.787, 10.321], [4.352, 3.371, 7.419], [7.934, 10.408, 14.026], [10.084, 5.055, 5.411], [0.534, 0.724, 6.245], [9.628, 4.39, 9.957], [1.067, 7.062, 5.864], [1.008, 0.374, 11.772], [7.524, 3.345, 11.312], [8.748, 9.251, 7.995], [8.274, 3.358, 5.002], [9.363, 3.619, 7.441], [5.638, 2.512, 8.008], [4.83, 4.148, 11.54], [6.736, 9.34, 14.198], [1.556, 3.038, 11.98], [9.15, 3.412, 11.16], [4.597, 10.316, 5.443], [0.81, 0.624, 7.875], [6.348, 6.304, 8.748], [1.05, 1.844, 11.048], [0.954, 7.086, 12.052], [2.168, 0.381, 8.765], [7.698, 5.417, 8.744], [5.545, 1.705, 12.133], [3.061, 4.937, 9.606], [-0.52, 8.477, 18.364], [8.558, 9.961, 18.034], [7.868, 2.075, 18.58], [1.293, 1.704, 23.374], [1.386, 11.096, 19.611], [-0.476, 7.039, 19.83], [3.042, 8.103, 23.806], [3.042, 10.91, 23.747], [6.54, 10.912, 23.754], [6.544, 2.853, 23.805], [3.042, 5.66, 23.752], [6.464, 6.225, 16.277], [6.491, 4.497, 20.086], [2.966, 7.024, 19.89], [8.282, 5.707, 21.798], [1.246, 9.633, 18.242], [8.291, 8.428, 21.99], [8.291, 1.706, 23.377], [4.791, 10.955, 21.793], [3.067, 1.718, 20.205], [8.237, 7.38, 18.043], [4.772, 10.837, 19.682], [-0.446, 9.738, 20.147], [1.292, 6.955, 23.379], [4.419, 7.013, 17.767], [6.524, 3.299, 16.211], [8.281, 10.956, 21.792], [9.944, 2.365, 16.585], [6.54, 5.663, 23.76], [4.791, 5.707, 21.797], [4.793, 1.705, 23.378], [1.298, 7.049, 17.939], [4.657, 5.912, 19.601], [3.054, 9.696, 20.07], [3.042, 2.851, 23.804], [-0.457, 4.291, 22.278], [-0.583, 3.26, 18.278], [1.21, 5.809, 19.633], [1.29, 5.702, 21.796], [8.303, 4.604, 18.118], [3.044, 9.541, 22.276], [1.293, 3.176, 21.987], [4.792, 8.428, 21.993], [1.29, 10.951, 21.791], [2.972, 8.411, 18.362], [8.245, 5.996, 19.611], [-0.46, 10.91, 23.744], [-0.457, 8.103, 23.804], [4.626, 4.452, 18.1], [-0.285, 1.756, 19.59], [-0.457, 9.54, 22.274], [6.931, 8.16, 13.09], [6.542, 4.296, 22.281], [8.454, 11.005, 19.69], [6.544, 8.104, 23.807], [3.043, 4.292, 22.278], [-0.487, 4.553, 20.114], [6.501, 3.493, 18.31], [-0.456, 2.852, 23.803], [8.291, 6.957, 23.382], [4.794, 3.178, 21.992], [6.606, 10.168, 20.157], [6.269, 7.956, 17.542], [4.793, 6.956, 23.382], [8.292, 3.18, 21.99], [-0.459, 5.661, 23.75], [6.539, 8.978, 15.774], [3.193, 3.036, 18.76], [3.002, 4.51, 20.168], [1.292, 8.425, 21.989], [1.327, 4.27, 18.166], [6.542, 9.545, 22.278], [1.179, 8.687, 15.387], [6.351, 7.01, 19.528], [8.083, 6.265, 12.172], [4.866, 9.459, 18.199], [6.833, 4.874, 13.778], [10.031, 7.513, 12.558], [2.039, 1.679, 17.892], [2.738, 8.802, 16.258], [1.6, 1.728, 15.46], [6.013, 4.815, 15.306], [8.054, 0.97, 16.176], [1.003, 10.077, 14.339], [-0.361, 8.603, 16.267], [3.587, 1.598, 14.074], [5.439, 8.794, 11.261], [9.033, 9.703, 12.014], [5.088, 1.993, 18.603], [2.234, 5.52, 16.091], [1.98, 8.39, 12.188], [4.306, 4.847, 14.998]]}, "run_times": ["melt and quench of 2 cells with the learned potential PET-MAD, 64 runs (164 atoms): 2,013 to 4,847 s each on 4 vCPUs (AMD EPYC, Intel Xeon).", "r²SCAN relaxation, 128 runs (164 atoms): 104 to 1,006 s each on 16 vCPUs (AMD EPYC, Intel Xeon).", "HSE06 single point, 4 runs (164 atoms): 482 to 941 s each on 16 vCPUs (AMD EPYC, Intel Xeon)."]}